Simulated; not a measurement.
{"series": "Protons in whole cells of amorphous In–Ga–Zn oxides with In:Ga = 1:2", "what_changes": "Zn's share of the cations, and the rate of cooling where the members' names differ in it", "about": "These values are gathered from the members' own records, and the series may have further members that aren't given here. A pair of members is compared in the methods that have both. The methods disagree on it if two put it in opposite orders, each by more than any stated margin, and it's otherwise too close to tell if one is within that margin. Signs are counted likewise. A percentage is null where the mean size is within the margin. Agreement between methods doesn't show that they're right.", "quantities": [{"quantity": "the mean over cells of the level (+1/−1) between a cell's lowest forms, with H⁻ alone at −1, from the conduction edge, in eV", "methods_and_checks": ["Plane-wave PAW DFT, in periodic amorphous cells of about 72 metal atoms that a learned potential quenched and r²SCAN relaxed. r²SCAN found the structures, and the hybrids are single points there. DD-PBE0 has 1/ε∞ of exact exchange, and HISS is a double range-separated hybrid. \"HSE06, relaxed\" is no single point, but has each structure converged again in HSE06. The hybrids ran only at each cell's weightiest sites and saddles, of which there are mostly 10 to 25. The film wasn't annealed about the proton. At −1, H may be H⁻ on metal, or a hydroxyl beside two electrons that metals trap, which in In–Ga–Zn oxides is usually the lower. The methods share their cells, so they can agree on a difference that is only the cells' scatter, and the margin is only about one standard error of a difference. A formation energy has the Fermi level at the same method's conduction edge, with the atoms at rest, counts O from ½O₂ and H from ½H₂, and has Kumagai and Oba's correction for a charge's images, as the mean over the cell's converged structures at that charge. The level is the Fermi level at which the lowest forms that were found at the two charges tie, wherever they lie in the cell. It's counted from that edge, so one in the gap is negative. We found no measured thermodynamic level or formation energy of this defect in an amorphous film, so those and their trends with composition are unchecked. r²SCAN and HSE06 make H a shallow donor in crystalline ZnO, In₂O₃ and β-Ga₂O₃, as H or muonium is observed to be, while DD-PBE0 and HISS put its (+1/−1) level 0.3 eV under β-Ga₂O₃'s conduction edge. In dense amorphous InGaZnO₄ each method makes the lowest H⁺ stabler than the lowest H⁻ up to the conduction edge, in all eight cells, and in HSE06 no neutral atom was stable at any of 58 sites, as measured carriers and muons imply. A hydroxyl beside two trapped electrons, which was searched after that check, is stabler than the cell's lowest H⁺ at the edge in one of them in DD-PBE0 and HISS, and in none in r²SCAN or HSE06. With no bar set, H⁻'s filled level there (at the 50 or so sites where it stood out from the valence band) was on average 27% shallower in HSE06 than a measured state that grows with H but may be OH's, and 3 to 6% deeper in HISS and DD-PBE0. Five of hydrogen's harmonic wavenumbers in crystalline ZnO and In₂O₃ were 5.3% from measured ones in r²SCAN (root mean square, with the stretches' anharmonicity taken out), which just misses our bar of 5%. HSE06's gap of amorphous InGaZnO₄ is 21% under measured ones, and DD-PBE0's and HISS's are 8 to 9% over."], "members": [{"member": "In:Ga:Zn = 1:2:0, cooled at 10 K/ps", "note": "8 cells have it, and the standard error is about 0.03.", "r²SCAN": 0.88, "HSE06": 0.74, "DD-PBE0": 0.31, "HISS": 0.39, "HSE06, relaxed": 0.7}, {"member": "In:Ga:Zn = 1:2:1, cooled at 10 K/ps", "note": "8 cells have it, and the standard error is about 0.07.", "r²SCAN": 0.82, "HSE06": 0.65, "DD-PBE0": 0.21, "HISS": 0.3, "HSE06, relaxed": 0.61}], "agreement": {"margin": 0.11, "all methods": {"on_each_member's_sign": {"agree": 2, "disagree": 0}, "on_each_pair's_order": {"agree": 0, "disagree": 0, "too_close_to_tell": 1}}, "HSE06 against r²SCAN": {"on_each_member's_sign": {"agree": 2, "disagree": 0}, "on_each_pair's_order": {"agree": 0, "disagree": 0, "too_close_to_tell": 1}, "mean_difference": -0.155, "mean_absolute_difference_as_percent_of_the_mean_size": 18.2, "mean_absolute_difference_in_changes_between_members_as_percent_of_their_mean_size": null}, "DD-PBE0 against r²SCAN": {"on_each_member's_sign": {"agree": 2, "disagree": 0}, "on_each_pair's_order": {"agree": 0, "disagree": 0, "too_close_to_tell": 1}, "mean_difference": -0.59, "mean_absolute_difference_as_percent_of_the_mean_size": 69.4, "mean_absolute_difference_in_changes_between_members_as_percent_of_their_mean_size": null}, "HISS against r²SCAN": {"on_each_member's_sign": {"agree": 2, "disagree": 0}, "on_each_pair's_order": {"agree": 0, "disagree": 0, "too_close_to_tell": 1}, "mean_difference": -0.505, "mean_absolute_difference_as_percent_of_the_mean_size": 59.4, "mean_absolute_difference_in_changes_between_members_as_percent_of_their_mean_size": null}, "HSE06, relaxed against r²SCAN": {"on_each_member's_sign": {"agree": 2, "disagree": 0}, "on_each_pair's_order": {"agree": 0, "disagree": 0, "too_close_to_tell": 1}, "mean_difference": -0.195, "mean_absolute_difference_as_percent_of_the_mean_size": 22.9, "mean_absolute_difference_in_changes_between_members_as_percent_of_their_mean_size": null}}}, {"quantity": "the mean over cells of the level (+1/−1) between a cell's lowest forms, with the lower of H⁻ and a hydroxyl beside two trapped electrons, from the conduction edge, in eV", "methods_and_checks": ["Plane-wave PAW DFT, in periodic amorphous cells of about 72 metal atoms that a learned potential quenched and r²SCAN relaxed. r²SCAN found the structures, and the hybrids are single points there. DD-PBE0 has 1/ε∞ of exact exchange, and HISS is a double range-separated hybrid. \"HSE06, relaxed\" is no single point, but has each structure converged again in HSE06. The hybrids ran only at each cell's weightiest sites and saddles, of which there are mostly 10 to 25. The film wasn't annealed about the proton. At −1, H may be H⁻ on metal, or a hydroxyl beside two electrons that metals trap, which in In–Ga–Zn oxides is usually the lower. The methods share their cells, so they can agree on a difference that is only the cells' scatter, and the margin is only about one standard error of a difference. A formation energy has the Fermi level at the same method's conduction edge, with the atoms at rest, counts O from ½O₂ and H from ½H₂, and has Kumagai and Oba's correction for a charge's images, as the mean over the cell's converged structures at that charge. The level is the Fermi level at which the lowest forms that were found at the two charges tie, wherever they lie in the cell. It's counted from that edge, so one in the gap is negative. At −1, H was also searched throughout the cell as a hydroxyl beside two electrons that metals trap, mostly by drawing two metals together as the O between them made way. That search was at (¼, ¼, ¼), and passed over any form whose undoing left the glass itself lower. Each such form has its own correction for images. It had no hops, so how fast it arises is unknown. We found no measured thermodynamic level or formation energy of this defect in an amorphous film, so those and their trends with composition are unchecked. r²SCAN and HSE06 make H a shallow donor in crystalline ZnO, In₂O₃ and β-Ga₂O₃, as H or muonium is observed to be, while DD-PBE0 and HISS put its (+1/−1) level 0.3 eV under β-Ga₂O₃'s conduction edge. In dense amorphous InGaZnO₄ each method makes the lowest H⁺ stabler than the lowest H⁻ up to the conduction edge, in all eight cells, and in HSE06 no neutral atom was stable at any of 58 sites, as measured carriers and muons imply. A hydroxyl beside two trapped electrons, which was searched after that check, is stabler than the cell's lowest H⁺ at the edge in one of them in DD-PBE0 and HISS, and in none in r²SCAN or HSE06. With no bar set, H⁻'s filled level there (at the 50 or so sites where it stood out from the valence band) was on average 27% shallower in HSE06 than a measured state that grows with H but may be OH's, and 3 to 6% deeper in HISS and DD-PBE0. Five of hydrogen's harmonic wavenumbers in crystalline ZnO and In₂O₃ were 5.3% from measured ones in r²SCAN (root mean square, with the stretches' anharmonicity taken out), which just misses our bar of 5%. HSE06's gap of amorphous InGaZnO₄ is 21% under measured ones, and DD-PBE0's and HISS's are 8 to 9% over."], "members": [{"member": "In:Ga:Zn = 1:2:0, cooled at 10 K/ps", "note": "8 cells have it, and the standard error is about 0.04.", "r²SCAN": 0.63, "HSE06": 0.45, "DD-PBE0": 0.03, "HISS": 0.18, "HSE06, relaxed": 0.41}, {"member": "In:Ga:Zn = 1:2:1, cooled at 10 K/ps", "note": "8 cells have it, and the standard error is about 0.08.", "r²SCAN": 0.64, "HSE06": 0.43, "DD-PBE0": 0.0, "HISS": 0.15, "HSE06, relaxed": 0.39}], "agreement": {"margin": 0.11, "all methods": {"on_each_member's_sign": {"agree": 0, "disagree": 0, "too_close_to_tell": 2}, "on_each_pair's_order": {"agree": 0, "disagree": 0, "too_close_to_tell": 1}}, "HSE06 against r²SCAN": {"on_each_member's_sign": {"agree": 2, "disagree": 0}, "on_each_pair's_order": {"agree": 0, "disagree": 0, "too_close_to_tell": 1}, "mean_difference": -0.195, "mean_absolute_difference_as_percent_of_the_mean_size": 30.7, "mean_absolute_difference_in_changes_between_members_as_percent_of_their_mean_size": null}, "DD-PBE0 against r²SCAN": {"on_each_member's_sign": {"agree": 0, "disagree": 0, "too_close_to_tell": 2}, "on_each_pair's_order": {"agree": 0, "disagree": 0, "too_close_to_tell": 1}, "mean_difference": -0.62, "mean_absolute_difference_as_percent_of_the_mean_size": 97.6, "mean_absolute_difference_in_changes_between_members_as_percent_of_their_mean_size": null}, "HISS against r²SCAN": {"on_each_member's_sign": {"agree": 2, "disagree": 0}, "on_each_pair's_order": {"agree": 0, "disagree": 0, "too_close_to_tell": 1}, "mean_difference": -0.47, "mean_absolute_difference_as_percent_of_the_mean_size": 74.0, "mean_absolute_difference_in_changes_between_members_as_percent_of_their_mean_size": null}, "HSE06, relaxed against r²SCAN": {"on_each_member's_sign": {"agree": 2, "disagree": 0}, "on_each_pair's_order": {"agree": 0, "disagree": 0, "too_close_to_tell": 1}, "mean_difference": -0.235, "mean_absolute_difference_as_percent_of_the_mean_size": 37.0, "mean_absolute_difference_in_changes_between_members_as_percent_of_their_mean_size": null}}}, {"quantity": "the mean over cells of a cell's lowest formation energy at charge +1, with the Fermi level at the conduction edge, in eV", "methods_and_checks": ["Plane-wave PAW DFT, in periodic amorphous cells of about 72 metal atoms that a learned potential quenched and r²SCAN relaxed. r²SCAN found the structures, and the hybrids are single points there. DD-PBE0 has 1/ε∞ of exact exchange, and HISS is a double range-separated hybrid. \"HSE06, relaxed\" is no single point, but has each structure converged again in HSE06. The hybrids ran only at each cell's weightiest sites and saddles, of which there are mostly 10 to 25. The film wasn't annealed about the proton. At −1, H may be H⁻ on metal, or a hydroxyl beside two electrons that metals trap, which in In–Ga–Zn oxides is usually the lower. The methods share their cells, so they can agree on a difference that is only the cells' scatter, and the margin is only about one standard error of a difference. A formation energy has the Fermi level at the same method's conduction edge, with the atoms at rest, counts O from ½O₂ and H from ½H₂, and has Kumagai and Oba's correction for a charge's images, as the mean over the cell's converged structures at that charge. The level is the Fermi level at which the lowest forms that were found at the two charges tie, wherever they lie in the cell. It's counted from that edge, so one in the gap is negative. We found no measured thermodynamic level or formation energy of this defect in an amorphous film, so those and their trends with composition are unchecked. r²SCAN and HSE06 make H a shallow donor in crystalline ZnO, In₂O₃ and β-Ga₂O₃, as H or muonium is observed to be, while DD-PBE0 and HISS put its (+1/−1) level 0.3 eV under β-Ga₂O₃'s conduction edge. In dense amorphous InGaZnO₄ each method makes the lowest H⁺ stabler than the lowest H⁻ up to the conduction edge, in all eight cells, and in HSE06 no neutral atom was stable at any of 58 sites, as measured carriers and muons imply. A hydroxyl beside two trapped electrons, which was searched after that check, is stabler than the cell's lowest H⁺ at the edge in one of them in DD-PBE0 and HISS, and in none in r²SCAN or HSE06. With no bar set, H⁻'s filled level there (at the 50 or so sites where it stood out from the valence band) was on average 27% shallower in HSE06 than a measured state that grows with H but may be OH's, and 3 to 6% deeper in HISS and DD-PBE0. Five of hydrogen's harmonic wavenumbers in crystalline ZnO and In₂O₃ were 5.3% from measured ones in r²SCAN (root mean square, with the stretches' anharmonicity taken out), which just misses our bar of 5%. HSE06's gap of amorphous InGaZnO₄ is 21% under measured ones, and DD-PBE0's and HISS's are 8 to 9% over."], "members": [{"member": "In:Ga:Zn = 1:2:0, cooled at 10 K/ps", "note": "8 cells have it, and the standard error is about 0.05.", "r²SCAN": -1.02, "HSE06": -0.86, "DD-PBE0": -0.46, "HISS": -0.61, "HSE06, relaxed": -0.84}, {"member": "In:Ga:Zn = 1:2:1, cooled at 10 K/ps", "note": "8 cells have it, and the standard error is about 0.07.", "r²SCAN": -1.08, "HSE06": -0.89, "DD-PBE0": -0.47, "HISS": -0.6, "HSE06, relaxed": -0.85}], "agreement": {"margin": 0.09, "all methods": {"on_each_member's_sign": {"agree": 2, "disagree": 0}, "on_each_pair's_order": {"agree": 0, "disagree": 0, "too_close_to_tell": 1}}, "HSE06 against r²SCAN": {"on_each_member's_sign": {"agree": 2, "disagree": 0}, "on_each_pair's_order": {"agree": 0, "disagree": 0, "too_close_to_tell": 1}, "mean_difference": 0.175, "mean_absolute_difference_as_percent_of_the_mean_size": 16.7, "mean_absolute_difference_in_changes_between_members_as_percent_of_their_mean_size": null}, "DD-PBE0 against r²SCAN": {"on_each_member's_sign": {"agree": 2, "disagree": 0}, "on_each_pair's_order": {"agree": 0, "disagree": 0, "too_close_to_tell": 1}, "mean_difference": 0.585, "mean_absolute_difference_as_percent_of_the_mean_size": 55.7, "mean_absolute_difference_in_changes_between_members_as_percent_of_their_mean_size": null}, "HISS against r²SCAN": {"on_each_member's_sign": {"agree": 2, "disagree": 0}, "on_each_pair's_order": {"agree": 0, "disagree": 0, "too_close_to_tell": 1}, "mean_difference": 0.445, "mean_absolute_difference_as_percent_of_the_mean_size": 42.4, "mean_absolute_difference_in_changes_between_members_as_percent_of_their_mean_size": null}, "HSE06, relaxed against r²SCAN": {"on_each_member's_sign": {"agree": 2, "disagree": 0}, "on_each_pair's_order": {"agree": 0, "disagree": 0, "too_close_to_tell": 1}, "mean_difference": 0.205, "mean_absolute_difference_as_percent_of_the_mean_size": 19.5, "mean_absolute_difference_in_changes_between_members_as_percent_of_their_mean_size": null}}}, {"quantity": "the mean over cells of a cell's lowest formation energy at charge −1 as H⁻, with the Fermi level at the conduction edge, in eV", "methods_and_checks": ["Plane-wave PAW DFT, in periodic amorphous cells of about 72 metal atoms that a learned potential quenched and r²SCAN relaxed. r²SCAN found the structures, and the hybrids are single points there. DD-PBE0 has 1/ε∞ of exact exchange, and HISS is a double range-separated hybrid. \"HSE06, relaxed\" is no single point, but has each structure converged again in HSE06. The hybrids ran only at each cell's weightiest sites and saddles, of which there are mostly 10 to 25. The film wasn't annealed about the proton. At −1, H may be H⁻ on metal, or a hydroxyl beside two electrons that metals trap, which in In–Ga–Zn oxides is usually the lower. The methods share their cells, so they can agree on a difference that is only the cells' scatter, and the margin is only about one standard error of a difference. A formation energy has the Fermi level at the same method's conduction edge, with the atoms at rest, counts O from ½O₂ and H from ½H₂, and has Kumagai and Oba's correction for a charge's images, as the mean over the cell's converged structures at that charge. The level is the Fermi level at which the lowest forms that were found at the two charges tie, wherever they lie in the cell. It's counted from that edge, so one in the gap is negative. We found no measured thermodynamic level or formation energy of this defect in an amorphous film, so those and their trends with composition are unchecked. r²SCAN and HSE06 make H a shallow donor in crystalline ZnO, In₂O₃ and β-Ga₂O₃, as H or muonium is observed to be, while DD-PBE0 and HISS put its (+1/−1) level 0.3 eV under β-Ga₂O₃'s conduction edge. In dense amorphous InGaZnO₄ each method makes the lowest H⁺ stabler than the lowest H⁻ up to the conduction edge, in all eight cells, and in HSE06 no neutral atom was stable at any of 58 sites, as measured carriers and muons imply. A hydroxyl beside two trapped electrons, which was searched after that check, is stabler than the cell's lowest H⁺ at the edge in one of them in DD-PBE0 and HISS, and in none in r²SCAN or HSE06. With no bar set, H⁻'s filled level there (at the 50 or so sites where it stood out from the valence band) was on average 27% shallower in HSE06 than a measured state that grows with H but may be OH's, and 3 to 6% deeper in HISS and DD-PBE0. Five of hydrogen's harmonic wavenumbers in crystalline ZnO and In₂O₃ were 5.3% from measured ones in r²SCAN (root mean square, with the stretches' anharmonicity taken out), which just misses our bar of 5%. HSE06's gap of amorphous InGaZnO₄ is 21% under measured ones, and DD-PBE0's and HISS's are 8 to 9% over."], "members": [{"member": "In:Ga:Zn = 1:2:0, cooled at 10 K/ps", "note": "8 cells have it, and the standard error is about 0.04.", "r²SCAN": 0.75, "HSE06": 0.61, "DD-PBE0": 0.15, "HISS": 0.17, "HSE06, relaxed": 0.57}, {"member": "In:Ga:Zn = 1:2:1, cooled at 10 K/ps", "note": "8 cells have it, and the standard error is about 0.12.", "r²SCAN": 0.57, "HSE06": 0.41, "DD-PBE0": -0.05, "HISS": 0.0, "HSE06, relaxed": 0.37}], "agreement": {"margin": 0.17, "all methods": {"on_each_member's_sign": {"agree": 0, "disagree": 0, "too_close_to_tell": 2}, "on_each_pair's_order": {"agree": 0, "disagree": 0, "too_close_to_tell": 1}}, "HSE06 against r²SCAN": {"on_each_member's_sign": {"agree": 2, "disagree": 0}, "on_each_pair's_order": {"agree": 1, "disagree": 0}, "mean_difference": -0.15, "mean_absolute_difference_as_percent_of_the_mean_size": 22.7, "mean_absolute_difference_in_changes_between_members_as_percent_of_their_mean_size": 11.1}, "DD-PBE0 against r²SCAN": {"on_each_member's_sign": {"agree": 0, "disagree": 0, "too_close_to_tell": 2}, "on_each_pair's_order": {"agree": 1, "disagree": 0}, "mean_difference": -0.61, "mean_absolute_difference_as_percent_of_the_mean_size": 92.4, "mean_absolute_difference_in_changes_between_members_as_percent_of_their_mean_size": 11.1}, "HISS against r²SCAN": {"on_each_member's_sign": {"agree": 0, "disagree": 0, "too_close_to_tell": 2}, "on_each_pair's_order": {"agree": 0, "disagree": 0, "too_close_to_tell": 1}, "mean_difference": -0.575, "mean_absolute_difference_as_percent_of_the_mean_size": 87.1, "mean_absolute_difference_in_changes_between_members_as_percent_of_their_mean_size": 5.6}, "HSE06, relaxed against r²SCAN": {"on_each_member's_sign": {"agree": 2, "disagree": 0}, "on_each_pair's_order": {"agree": 1, "disagree": 0}, "mean_difference": -0.19, "mean_absolute_difference_as_percent_of_the_mean_size": 28.8, "mean_absolute_difference_in_changes_between_members_as_percent_of_their_mean_size": 11.1}}}, {"quantity": "the mean over cells of the long-range barrier at charge +1, in eV", "methods_and_checks": ["Plane-wave PAW DFT, in periodic amorphous cells of about 72 metal atoms that a learned potential quenched and r²SCAN relaxed. r²SCAN found the structures, and the hybrids are single points there. DD-PBE0 has 1/ε∞ of exact exchange, and HISS is a double range-separated hybrid. \"HSE06, relaxed\" is no single point, but has each structure converged again in HSE06. The hybrids ran only at each cell's weightiest sites and saddles, of which there are mostly 10 to 25. The film wasn't annealed about the proton. At −1, H may be H⁻ on metal, or a hydroxyl beside two electrons that metals trap, which in In–Ga–Zn oxides is usually the lower. The methods share their cells, so they can agree on a difference that is only the cells' scatter, and the margin is only about one standard error of a difference. D is the diffusivity of one defect of charge +1 on a cell's network of hops, and the barrier is that of the lowest way across it. D at the edge is for the Fermi level at the conduction edge, if the proton freely becomes the cell's lowest hydride or, where that was searched, its lowest hydroxyl beside two trapped electrons, which are assumed not to move. It counts H's own three modes in each. A hydride can in fact hop, which may raise it by several decades where the (+1/−1) level is in the gap, while a lower form at −1 would lower it. For H⁺ in crystalline In₂O₃, HSE06's diffusivity at 450 °C was 6 times the measured one, within our bar of 30 times, but its activation energy was 44% (0.21 eV) too high, which misses our bar of 25%. In amorphous InGaZnO₄, HSE06's diffusivity (a geometric mean of eight cells) was off from four measured ones by a factor of 12 (from the logarithms' root mean square), within the bar of 30, being about 12 times too low at 100 °C and 19 times too high at 400. Its activation energy was 54% (0.44 eV) over the slope through those four, which misses the bar of 25%, and the other methods' were 46 to 68% over. The search was widened after the first comparison, in which HSE06 had a factor of 14 and 61%. The four are from one study, by way of a later paper's figure, of films rich in H whose ratio we took to be 1:1:1, and don't lie on one line: deuterium's slope up to 200 °C is 0.89 eV, and H's from 300 °C is 1.29. In crystalline ZnO, where we set no bar as measured slopes disagree, HSE06's diffusivity at 300 °C was about 85 times two measured ones, which traps may lower. Models of films' anneals and transistors' drift that were built on like calculations have missed their tests against measurements."], "members": [{"member": "In:Ga:Zn = 1:2:0, cooled at 10 K/ps", "note": "8 cells have it, and the standard error is about 0.07.", "r²SCAN": 1.32, "HSE06": 1.35, "DD-PBE0": 1.38, "HISS": 1.49, "HSE06, relaxed": 1.36}, {"member": "In:Ga:Zn = 1:2:1, cooled at 10 K/ps", "note": "8 cells have it, and the standard error is about 0.06.", "r²SCAN": 1.3, "HSE06": 1.3, "DD-PBE0": 1.33, "HISS": 1.41, "HSE06, relaxed": 1.3}], "agreement": {"margin": 0.09, "all methods": {"on_each_member's_sign": {"agree": 2, "disagree": 0}, "on_each_pair's_order": {"agree": 0, "disagree": 0, "too_close_to_tell": 1}}, "HSE06 against r²SCAN": {"on_each_member's_sign": {"agree": 2, "disagree": 0}, "on_each_pair's_order": {"agree": 0, "disagree": 0, "too_close_to_tell": 1}, "mean_difference": 0.015, "mean_absolute_difference_as_percent_of_the_mean_size": 1.1, "mean_absolute_difference_in_changes_between_members_as_percent_of_their_mean_size": null}, "DD-PBE0 against r²SCAN": {"on_each_member's_sign": {"agree": 2, "disagree": 0}, "on_each_pair's_order": {"agree": 0, "disagree": 0, "too_close_to_tell": 1}, "mean_difference": 0.045, "mean_absolute_difference_as_percent_of_the_mean_size": 3.4, "mean_absolute_difference_in_changes_between_members_as_percent_of_their_mean_size": null}, "HISS against r²SCAN": {"on_each_member's_sign": {"agree": 2, "disagree": 0}, "on_each_pair's_order": {"agree": 0, "disagree": 0, "too_close_to_tell": 1}, "mean_difference": 0.14, "mean_absolute_difference_as_percent_of_the_mean_size": 10.7, "mean_absolute_difference_in_changes_between_members_as_percent_of_their_mean_size": null}, "HSE06, relaxed against r²SCAN": {"on_each_member's_sign": {"agree": 2, "disagree": 0}, "on_each_pair's_order": {"agree": 0, "disagree": 0, "too_close_to_tell": 1}, "mean_difference": 0.02, "mean_absolute_difference_as_percent_of_the_mean_size": 1.5, "mean_absolute_difference_in_changes_between_members_as_percent_of_their_mean_size": null}}}, {"quantity": "the mean over cells of the formation energy at charge +1 at the top of the lowest way of hops across a cell, with the Fermi level at the conduction edge, in eV", "methods_and_checks": ["Plane-wave PAW DFT, in periodic amorphous cells of about 72 metal atoms that a learned potential quenched and r²SCAN relaxed. r²SCAN found the structures, and the hybrids are single points there. DD-PBE0 has 1/ε∞ of exact exchange, and HISS is a double range-separated hybrid. \"HSE06, relaxed\" is no single point, but has each structure converged again in HSE06. The hybrids ran only at each cell's weightiest sites and saddles, of which there are mostly 10 to 25. The film wasn't annealed about the proton. At −1, H may be H⁻ on metal, or a hydroxyl beside two electrons that metals trap, which in In–Ga–Zn oxides is usually the lower. The methods share their cells, so they can agree on a difference that is only the cells' scatter, and the margin is only about one standard error of a difference. A formation energy has the Fermi level at the same method's conduction edge, with the atoms at rest, counts O from ½O₂ and H from ½H₂, and has Kumagai and Oba's correction for a charge's images, as the mean over the cell's converged structures at that charge. The level is the Fermi level at which the lowest forms that were found at the two charges tie, wherever they lie in the cell. It's counted from that edge, so one in the gap is negative. For H⁺ in crystalline In₂O₃, HSE06's diffusivity at 450 °C was 6 times the measured one, within our bar of 30 times, but its activation energy was 44% (0.21 eV) too high, which misses our bar of 25%. In amorphous InGaZnO₄, HSE06's diffusivity (a geometric mean of eight cells) was off from four measured ones by a factor of 12 (from the logarithms' root mean square), within the bar of 30, being about 12 times too low at 100 °C and 19 times too high at 400. Its activation energy was 54% (0.44 eV) over the slope through those four, which misses the bar of 25%, and the other methods' were 46 to 68% over. The search was widened after the first comparison, in which HSE06 had a factor of 14 and 61%. The four are from one study, by way of a later paper's figure, of films rich in H whose ratio we took to be 1:1:1, and don't lie on one line: deuterium's slope up to 200 °C is 0.89 eV, and H's from 300 °C is 1.29. In crystalline ZnO, where we set no bar as measured slopes disagree, HSE06's diffusivity at 300 °C was about 85 times two measured ones, which traps may lower. Models of films' anneals and transistors' drift that were built on like calculations have missed their tests against measurements."], "members": [{"member": "In:Ga:Zn = 1:2:0, cooled at 10 K/ps", "note": "8 cells have it, and the standard error is about 0.03.", "r²SCAN": 0.31, "HSE06": 0.49, "DD-PBE0": 0.92, "HISS": 0.87, "HSE06, relaxed": 0.52}, {"member": "In:Ga:Zn = 1:2:1, cooled at 10 K/ps", "note": "8 cells have it, and the standard error is about 0.05.", "r²SCAN": 0.22, "HSE06": 0.41, "DD-PBE0": 0.86, "HISS": 0.81, "HSE06, relaxed": 0.45}], "agreement": {"margin": 0.08, "all methods": {"on_each_member's_sign": {"agree": 2, "disagree": 0}, "on_each_pair's_order": {"agree": 0, "disagree": 0, "too_close_to_tell": 1}}, "HSE06 against r²SCAN": {"on_each_member's_sign": {"agree": 2, "disagree": 0}, "on_each_pair's_order": {"agree": 0, "disagree": 0, "too_close_to_tell": 1}, "mean_difference": 0.185, "mean_absolute_difference_as_percent_of_the_mean_size": 69.8, "mean_absolute_difference_in_changes_between_members_as_percent_of_their_mean_size": 11.1}, "DD-PBE0 against r²SCAN": {"on_each_member's_sign": {"agree": 2, "disagree": 0}, "on_each_pair's_order": {"agree": 0, "disagree": 0, "too_close_to_tell": 1}, "mean_difference": 0.625, "mean_absolute_difference_as_percent_of_the_mean_size": 235.8, "mean_absolute_difference_in_changes_between_members_as_percent_of_their_mean_size": 33.3}, "HISS against r²SCAN": {"on_each_member's_sign": {"agree": 2, "disagree": 0}, "on_each_pair's_order": {"agree": 0, "disagree": 0, "too_close_to_tell": 1}, "mean_difference": 0.575, "mean_absolute_difference_as_percent_of_the_mean_size": 217.0, "mean_absolute_difference_in_changes_between_members_as_percent_of_their_mean_size": 33.3}, "HSE06, relaxed against r²SCAN": {"on_each_member's_sign": {"agree": 2, "disagree": 0}, "on_each_pair's_order": {"agree": 0, "disagree": 0, "too_close_to_tell": 1}, "mean_difference": 0.22, "mean_absolute_difference_as_percent_of_the_mean_size": 83.0, "mean_absolute_difference_in_changes_between_members_as_percent_of_their_mean_size": 22.2}}}, {"quantity": "the mean over cells of log10 of D, in cm²/s, at 300 °C", "methods_and_checks": ["Plane-wave PAW DFT, in periodic amorphous cells of about 72 metal atoms that a learned potential quenched and r²SCAN relaxed. r²SCAN found the structures, and the hybrids are single points there. DD-PBE0 has 1/ε∞ of exact exchange, and HISS is a double range-separated hybrid. \"HSE06, relaxed\" is no single point, but has each structure converged again in HSE06. The hybrids ran only at each cell's weightiest sites and saddles, of which there are mostly 10 to 25. The film wasn't annealed about the proton. At −1, H may be H⁻ on metal, or a hydroxyl beside two electrons that metals trap, which in In–Ga–Zn oxides is usually the lower. The methods share their cells, so they can agree on a difference that is only the cells' scatter, and the margin is only about one standard error of a difference. D is the diffusivity of one defect of charge +1 on a cell's network of hops, and the barrier is that of the lowest way across it. D at the edge is for the Fermi level at the conduction edge, if the proton freely becomes the cell's lowest hydride or, where that was searched, its lowest hydroxyl beside two trapped electrons, which are assumed not to move. It counts H's own three modes in each. A hydride can in fact hop, which may raise it by several decades where the (+1/−1) level is in the gap, while a lower form at −1 would lower it. For H⁺ in crystalline In₂O₃, HSE06's diffusivity at 450 °C was 6 times the measured one, within our bar of 30 times, but its activation energy was 44% (0.21 eV) too high, which misses our bar of 25%. In amorphous InGaZnO₄, HSE06's diffusivity (a geometric mean of eight cells) was off from four measured ones by a factor of 12 (from the logarithms' root mean square), within the bar of 30, being about 12 times too low at 100 °C and 19 times too high at 400. Its activation energy was 54% (0.44 eV) over the slope through those four, which misses the bar of 25%, and the other methods' were 46 to 68% over. The search was widened after the first comparison, in which HSE06 had a factor of 14 and 61%. The four are from one study, by way of a later paper's figure, of films rich in H whose ratio we took to be 1:1:1, and don't lie on one line: deuterium's slope up to 200 °C is 0.89 eV, and H's from 300 °C is 1.29. In crystalline ZnO, where we set no bar as measured slopes disagree, HSE06's diffusivity at 300 °C was about 85 times two measured ones, which traps may lower. Models of films' anneals and transistors' drift that were built on like calculations have missed their tests against measurements."], "members": [{"member": "In:Ga:Zn = 1:2:0, cooled at 10 K/ps", "note": "8 cells have it, and the standard error is about 0.5.", "r²SCAN": -12.7, "HSE06": -12.8, "DD-PBE0": -12.9, "HISS": -13.6, "HSE06, relaxed": -12.9}, {"member": "In:Ga:Zn = 1:2:1, cooled at 10 K/ps", "note": "8 cells have it, and the standard error is about 0.5.", "r²SCAN": -12.3, "HSE06": -12.3, "DD-PBE0": -12.4, "HISS": -12.9, "HSE06, relaxed": -12.3}], "agreement": {"margin": 0.7, "all methods": {"on_each_member's_sign": {"agree": 2, "disagree": 0}, "on_each_pair's_order": {"agree": 0, "disagree": 0, "too_close_to_tell": 1}}, "HSE06 against r²SCAN": {"on_each_member's_sign": {"agree": 2, "disagree": 0}, "on_each_pair's_order": {"agree": 0, "disagree": 0, "too_close_to_tell": 1}, "mean_difference": -0.05, "mean_absolute_difference_as_percent_of_the_mean_size": 0.4, "mean_absolute_difference_in_changes_between_members_as_percent_of_their_mean_size": null}, "DD-PBE0 against r²SCAN": {"on_each_member's_sign": {"agree": 2, "disagree": 0}, "on_each_pair's_order": {"agree": 0, "disagree": 0, "too_close_to_tell": 1}, "mean_difference": -0.15, "mean_absolute_difference_as_percent_of_the_mean_size": 1.2, "mean_absolute_difference_in_changes_between_members_as_percent_of_their_mean_size": null}, "HISS against r²SCAN": {"on_each_member's_sign": {"agree": 2, "disagree": 0}, "on_each_pair's_order": {"agree": 0, "disagree": 0, "too_close_to_tell": 1}, "mean_difference": -0.75, "mean_absolute_difference_as_percent_of_the_mean_size": 6.0, "mean_absolute_difference_in_changes_between_members_as_percent_of_their_mean_size": null}, "HSE06, relaxed against r²SCAN": {"on_each_member's_sign": {"agree": 2, "disagree": 0}, "on_each_pair's_order": {"agree": 0, "disagree": 0, "too_close_to_tell": 1}, "mean_difference": -0.1, "mean_absolute_difference_as_percent_of_the_mean_size": 0.8, "mean_absolute_difference_in_changes_between_members_as_percent_of_their_mean_size": null}}}, {"quantity": "the mean over cells of log10 of D at the edge, in cm²/s, at 300 °C", "methods_and_checks": ["Plane-wave PAW DFT, in periodic amorphous cells of about 72 metal atoms that a learned potential quenched and r²SCAN relaxed. r²SCAN found the structures, and the hybrids are single points there. DD-PBE0 has 1/ε∞ of exact exchange, and HISS is a double range-separated hybrid. \"HSE06, relaxed\" is no single point, but has each structure converged again in HSE06. The hybrids ran only at each cell's weightiest sites and saddles, of which there are mostly 10 to 25. The film wasn't annealed about the proton. At −1, H may be H⁻ on metal, or a hydroxyl beside two electrons that metals trap, which in In–Ga–Zn oxides is usually the lower. The methods share their cells, so they can agree on a difference that is only the cells' scatter, and the margin is only about one standard error of a difference. D is the diffusivity of one defect of charge +1 on a cell's network of hops, and the barrier is that of the lowest way across it. D at the edge is for the Fermi level at the conduction edge, if the proton freely becomes the cell's lowest hydride or, where that was searched, its lowest hydroxyl beside two trapped electrons, which are assumed not to move. It counts H's own three modes in each. A hydride can in fact hop, which may raise it by several decades where the (+1/−1) level is in the gap, while a lower form at −1 would lower it. For H⁺ in crystalline In₂O₃, HSE06's diffusivity at 450 °C was 6 times the measured one, within our bar of 30 times, but its activation energy was 44% (0.21 eV) too high, which misses our bar of 25%. In amorphous InGaZnO₄, HSE06's diffusivity (a geometric mean of eight cells) was off from four measured ones by a factor of 12 (from the logarithms' root mean square), within the bar of 30, being about 12 times too low at 100 °C and 19 times too high at 400. Its activation energy was 54% (0.44 eV) over the slope through those four, which misses the bar of 25%, and the other methods' were 46 to 68% over. The search was widened after the first comparison, in which HSE06 had a factor of 14 and 61%. The four are from one study, by way of a later paper's figure, of films rich in H whose ratio we took to be 1:1:1, and don't lie on one line: deuterium's slope up to 200 °C is 0.89 eV, and H's from 300 °C is 1.29. In crystalline ZnO, where we set no bar as measured slopes disagree, HSE06's diffusivity at 300 °C was about 85 times two measured ones, which traps may lower. Models of films' anneals and transistors' drift that were built on like calculations have missed their tests against measurements."], "members": [{"member": "In:Ga:Zn = 1:2:0, cooled at 10 K/ps", "note": "8 cells have it, and the standard error is about 0.5.", "r²SCAN": -12.7, "HSE06": -12.8, "DD-PBE0": -13.5, "HISS": -13.7, "HSE06, relaxed": -12.9}, {"member": "In:Ga:Zn = 1:2:1, cooled at 10 K/ps", "note": "8 cells have it, and the standard error is about 0.7.", "r²SCAN": -12.3, "HSE06": -12.3, "DD-PBE0": -13.8, "HISS": -13.7, "HSE06, relaxed": -12.3}], "agreement": {"margin": 0.95, "all methods": {"on_each_member's_sign": {"agree": 2, "disagree": 0}, "on_each_pair's_order": {"agree": 0, "disagree": 0, "too_close_to_tell": 1}}, "HSE06 against r²SCAN": {"on_each_member's_sign": {"agree": 2, "disagree": 0}, "on_each_pair's_order": {"agree": 0, "disagree": 0, "too_close_to_tell": 1}, "mean_difference": -0.05, "mean_absolute_difference_as_percent_of_the_mean_size": 0.4, "mean_absolute_difference_in_changes_between_members_as_percent_of_their_mean_size": null}, "DD-PBE0 against r²SCAN": {"on_each_member's_sign": {"agree": 2, "disagree": 0}, "on_each_pair's_order": {"agree": 0, "disagree": 0, "too_close_to_tell": 1}, "mean_difference": -1.15, "mean_absolute_difference_as_percent_of_the_mean_size": 9.2, "mean_absolute_difference_in_changes_between_members_as_percent_of_their_mean_size": null}, "HISS against r²SCAN": {"on_each_member's_sign": {"agree": 2, "disagree": 0}, "on_each_pair's_order": {"agree": 0, "disagree": 0, "too_close_to_tell": 1}, "mean_difference": -1.2, "mean_absolute_difference_as_percent_of_the_mean_size": 9.6, "mean_absolute_difference_in_changes_between_members_as_percent_of_their_mean_size": null}, "HSE06, relaxed against r²SCAN": {"on_each_member's_sign": {"agree": 2, "disagree": 0}, "on_each_pair's_order": {"agree": 0, "disagree": 0, "too_close_to_tell": 1}, "mean_difference": -0.1, "mean_absolute_difference_as_percent_of_the_mean_size": 0.8, "mean_absolute_difference_in_changes_between_members_as_percent_of_their_mean_size": null}}}]}